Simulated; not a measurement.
{"formula": "Rb2CeSb2O6", "space_group": "C2/m", "property": "electric field gradients and quadrupole couplings", "method": {"name": "r²SCAN+rVV10", "program": "dft", "known_error": "In our tests on 74 crystals, 83 quadrupole couplings of various elements lay typically 10% from the measured ones, and within 25% four times in five, though small ones can be far off."}, "notes": ["The gradients are for atoms at rest. Vzz is the tensor's principal value of largest size. A coupling is the size of eQVzz/h, for the isotope's tabulated quadrupole moment Q (Stone, IAEA, INDC(NDS)-0833, 2021). A site's number counts its element's sites in the structure's order.", "Spin–orbit coupling is left out, which can move the gradients at and beside Ce and Sb. In our tests it moved some heavy elements' by next to nothing, and Bi's in Bi₂Se₃ by over half.", "The remaining notes are on the crystal's structure and ground state.", "The gap in r²SCAN+rVV10 is typically 20 to 30% too narrow, by our tests."], "values": {"sites": {"Rb": {"Vzz_1e21_V_per_m2": 3.42, "asymmetry": 0.05, "isotope": "87Rb", "quadrupole_coupling_size_MHz": 11.0, "highest_NQR_line_MHz": 5.52}, "Ce": {"Vzz_1e21_V_per_m2": 2.81, "asymmetry": 0.18}, "Sb": {"Vzz_1e21_V_per_m2": -32.4, "asymmetry": 0.01, "Vzz_axis": "along c", "isotope": "121Sb", "quadrupole_coupling_size_MHz": 426, "highest_NQR_line_MHz": 128}, "O1": {"Vzz_1e21_V_per_m2": 7.7, "asymmetry": 0.14, "isotope": "17O", "quadrupole_coupling_size_MHz": 4.77, "highest_NQR_line_MHz": 1.43}, "O2": {"Vzz_1e21_V_per_m2": 7.85, "asymmetry": 0.13, "isotope": "17O", "quadrupole_coupling_size_MHz": 4.86, "highest_NQR_line_MHz": 1.45}}}, "structure": {"cell": {"a": 10.606, "b": 6.119, "c": 7.372, "beta": 93.78}, "sites": [["Rb", "4i", 0.3252, 0, 0.8282], ["Ce", "2a", 0, 0, 0], ["Sb", "4i", 0.3472, 0, 0.3044], ["O", "4i", 0.1841, 0, 0.1682], ["O", "8j", 0.0798, 0.2643, 0.8298]], "relaxed_in": "r²SCAN+rVV10", "starting_structure": "a calculated one from the Alexandria database"}, "ground_state": {"method": "r²SCAN+rVV10", "program": "dft", "energy_above_hull_meV_per_atom": 69, "magnetic_order": "none"}, "notes_on_the_results": {"notes": ["By Löwdin's projections, Sb's p orbital along the axis of Vzz holds 0.99 electrons, and the two across it 0.57 each on average. These counts move charge from anions to cations, so they compare only between sites with like neighbours, and to about 0.03 electron. In our tests such counts followed large changes of a gradient, but not always those of about 10%."]}, "run_times": {"this_property": ["r²SCAN+rVV10 single point with electric field gradients (11 atoms, 180 k-points): 13 s on 16 vCPUs (Intel Xeon).", "r²SCAN+rVV10 single point (11 atoms, 180 k-points): 16 s on 16 vCPUs (Intel Xeon).", "Together these used 7.7 vCPU-minutes."]}}